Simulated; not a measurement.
{"formula": "Cs2AgF3", "space_group": "C2/c", "property": "electric field gradients and quadrupole couplings", "method": {"name": "r²SCAN", "program": "dft", "known_error": "In our tests on 74 crystals, 83 quadrupole couplings of various elements lay typically 10% from the measured ones, and within 25% four times in five, though small ones can be far off."}, "notes": ["The gradients are for atoms at rest. Vzz is the tensor's principal value of largest size. A coupling is the size of eQVzz/h, for the isotope's tabulated quadrupole moment Q (Stone, IAEA, INDC(NDS)-0833, 2021). A site's number counts its element's sites in the structure's order.", "The remaining notes are on the crystal's structure and ground state.", "r²SCAN puts Cu's and Ag's filled d levels too high, so such a compound's gap is typically 1 to 2 eV too narrow, and can close."], "caution": "The crystal's structure or ground state is in some doubt; see the notes after the results.", "structure": {"cell": {"a": 12.122, "b": 7.333, "c": 7.01, "beta": 108.95}, "sites": [["Cs", "8f", 0.1562, 0.161, 0.1828], ["Ag", "4e", 0, 0.5597, 0.25], ["F", "4e", 0, 0.881, 0.25], ["F", "8f", 0.1668, 0.4875, 0.4631]], "relaxed_in": "r²SCAN", "starting_structure": "a calculated one from the Alexandria database"}, "values": {"sites": {"Cs": {"Vzz_1e21_V_per_m2": 5.25, "asymmetry": 0.62, "Vzz_axis": "towards a neighbouring F", "isotope": "133Cs", "quadrupole_coupling_size_MHz": 0.435, "highest_NQR_line_MHz": 0.089}, "Ag": {"Vzz_1e21_V_per_m2": 16.0, "asymmetry": 0.68}, "F1": {"Vzz_1e21_V_per_m2": 3.75, "asymmetry": 0.11}, "F2": {"Vzz_1e21_V_per_m2": 7.12, "asymmetry": 0.06}}}, "ground_state": {"method": "r²SCAN", "program": "dft", "energy_above_hull_meV_per_atom": 50, "magnetic_order": "none"}, "notes_on_the_results": {"notes": ["The remaining notes are on the crystal's structure and ground state.", "Learned potentials relaxed some other structures of this formula and put them higher, and DFT didn't calculate them, so one may still be lower."]}, "run_times": {"this_property": ["r²SCAN single point with electric field gradients (12 atoms, 144 k-points): 31 s on 4 vCPUs (Intel Xeon)."]}}